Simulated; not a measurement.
{"formula": "Na3Ca2BiO6", "space_group": "Fddd", "property": "phonon spectrum", "method": {"name": "harmonic phonons by finite displacements in r²SCAN", "program": "The DFT code for the forces and phonopy 4.13 for the interpolation, with our own scripts for the force constants and sums", "known_error": "In our tests of r²SCAN on insulators without moments, the highest optical frequency at Γ, without any longitudinal shift, was typically 1.3% from the measured one (91 crystals) and the entropy at 298 K 1.2% (62), with nine in ten within about 6 and 4%, but one soft polar mode was 30% too low."}, "notes": ["The force constants are from frozen waves at 5 distinct wavevectors, on a superlattice that is at least 11 Å across.", "The LO–TO splitting is from Born charges and ε∞ found by perturbation theory with r²SCAN.", "The optical frequencies at Γ are without the shift of the longitudinal modes.", "The sums over the modes are given whether or not the crystal survives to each temperature, and leave out anharmonicity and thermal expansion.", "An instability between the calculated wavevectors could be missed, as could a weak one to a uniform strain.", "The Debye temperature is that of a Debye spectrum with the same mean frequency, and can lie far from the usual one, which rests on the sound waves.", "The dispersion's lines are in the reciprocal axes of the conventional cell, and run from Γ up to the wave that doubles the primitive cell. A point with * is interpolated, which is least sure for the lowest branches, and can make a real mode imaginary. At ζ = 0 the longitudinal modes have their shift for that direction.", "Wavevectors q are in the reciprocal axes of the conventional cell. After ≡ comes the shortest equivalent one.", "The vibrations are calculated without spin–orbit coupling, which can shift them with such heavy atoms.", "The remaining notes are on the crystal's structure and ground state.", "The gap in r²SCAN is typically 20 to 30% too narrow, by our tests."], "values": {"has_imaginary_modes": false, "highest_frequency_cm-1": 561, "optical_frequencies_at_gamma_cm-1": [82, 97, 102, 104, 128, 136, 139, 144, 145, 166, 168, 172, 183, 185, 187, 195, 200, 201, 202, 222, 223, 227, 232, 232, 240, 242, 247, 247, 255, 258, 259, 261, 265, 279, 282, 285, 290, 291, 304, 324, 330, 335, 336, 337, 338, 345, 349, 352, 368, 371, 380, 398, 400, 404, 409, 420, 426, 427, 438, 443, 452, 455, 459, 464, 467, 481, 515, 535, 536], "highest_longitudinal_frequency_at_gamma_cm-1": 561, "frequencies_at_zone_boundary_cm-1": {"q = (0, 0, 1)": [50, 50, 60, 60, 94, 94, 105, 105, 134, 134, 157, 157, 166, 166, 173, 173, 188, 188, 199, 199, 208, 208, 212, 212, 232, 232, 232, 232, 247, 247, 256, 256, 261, 261, 262, 262, 284, 284, 287, 287, 293, 293, 326, 326, 329, 329, 345, 345, 355, 355, 373, 373, 388, 388, 403, 403, 415, 415, 422, 422, 441, 441, 449, 449, 457, 457, 477, 477, 518, 518, 554, 554], "q = (1/2, 1/2, 1/2)": [72, 82, 93, 104, 105, 110, 114, 118, 141, 150, 156, 158, 161, 171, 173, 176, 179, 191, 191, 195, 207, 209, 209, 218, 219, 225, 226, 229, 231, 241, 244, 251, 263, 268, 271, 273, 274, 277, 279, 293, 299, 302, 320, 327, 334, 335, 336, 344, 355, 356, 362, 366, 382, 386, 389, 394, 414, 421, 431, 434, 435, 447, 451, 453, 456, 475, 488, 497, 511, 524, 528, 533], "q = (1, 0, 0) ≡ (0, 1, 1)": [92, 92, 98, 98, 116, 116, 119, 119, 135, 135, 152, 152, 157, 157, 168, 168, 170, 170, 195, 195, 200, 200, 204, 204, 214, 214, 219, 219, 242, 242, 248, 248, 261, 261, 273, 273, 283, 283, 287, 287, 294, 294, 327, 327, 330, 330, 345, 345, 356, 356, 368, 368, 386, 386, 397, 397, 412, 412, 429, 429, 436, 436, 458, 458, 478, 478, 498, 498, 500, 500, 533, 533], "q = (0, 1, 0)": [92, 92, 101, 101, 104, 104, 125, 125, 134, 134, 150, 150, 155, 155, 168, 168, 172, 172, 192, 192, 200, 200, 207, 207, 207, 207, 237, 237, 241, 241, 247, 247, 262, 262, 270, 270, 284, 284, 287, 287, 294, 294, 330, 330, 340, 340, 340, 340, 356, 356, 359, 359, 379, 379, 407, 407, 408, 408, 428, 428, 438, 438, 460, 460, 474, 474, 500, 500, 500, 500, 531, 531]}, "dispersion_cm-1": {"(ζ, 0, 0)": {"ζ = 0": [0, 0, 0, 82, 97, 102, 104, 128, 138, 139, 145, 145, 166, 168, 172, 183, 185, 187, 195, 201, 202, 203, 222, 223, 227, 232, 234, 240, 242, 247, 247, 255, 258, 260, 261, 279, 282, 285, 290, 290, 291, 304, 330, 333, 335, 336, 337, 338, 345, 349, 352, 371, 373, 380, 400, 404, 409, 420, 426, 427, 438, 440, 452, 455, 459, 464, 467, 481, 515, 535, 536, 551], "ζ = 1/2*": [72, 84, 100, 102, 104, 106, 113, 124, 145, 146, 160, 161, 162, 165, 171, 175, 181, 184, 192, 192, 202, 212, 214, 217, 219, 220, 229, 230, 232, 242, 248, 258, 259, 264, 268, 270, 279, 279, 281, 290, 298, 305, 325, 330, 332, 336, 338, 344, 346, 359, 366, 366, 374, 374, 391, 392, 417, 424, 433, 435, 439, 445, 445, 450, 469, 486, 488, 493, 500, 519, 529, 532], "ζ = 1": [92, 92, 98, 98, 116, 116, 119, 119, 135, 135, 152, 152, 157, 157, 168, 168, 170, 170, 195, 195, 200, 200, 204, 204, 214, 214, 219, 219, 242, 242, 248, 248, 261, 261, 273, 273, 283, 283, 287, 287, 294, 294, 327, 327, 330, 330, 345, 345, 356, 356, 368, 368, 386, 386, 397, 397, 412, 412, 429, 429, 436, 436, 458, 458, 478, 478, 498, 498, 500, 500, 533, 533]}, "(0, ζ, 0)": {"ζ = 0": [0, 0, 0, 82, 97, 104, 116, 128, 136, 141, 144, 145, 166, 168, 172, 183, 185, 188, 195, 201, 201, 203, 222, 223, 227, 232, 232, 240, 242, 247, 247, 258, 259, 261, 262, 265, 279, 282, 285, 290, 296, 304, 324, 335, 336, 337, 338, 345, 349, 352, 368, 371, 380, 398, 400, 404, 409, 416, 420, 427, 434, 438, 443, 452, 459, 464, 467, 481, 515, 535, 536, 548], "ζ = 1/2*": [56, 58, 82, 92, 93, 113, 118, 123, 134, 136, 145, 147, 160, 164, 170, 170, 181, 190, 194, 201, 201, 203, 204, 208, 208, 223, 230, 243, 245, 248, 251, 251, 258, 264, 267, 279, 279, 284, 284, 292, 294, 297, 325, 326, 336, 340, 341, 347, 348, 349, 354, 372, 383, 389, 400, 404, 411, 416, 422, 434, 436, 439, 443, 459, 463, 466, 476, 487, 516, 526, 534, 539], "ζ = 1": [92, 92, 101, 101, 104, 104, 125, 125, 134, 134, 150, 150, 155, 155, 168, 168, 172, 172, 192, 192, 200, 200, 207, 207, 207, 207, 237, 237, 241, 241, 247, 247, 262, 262, 270, 270, 284, 284, 287, 287, 294, 294, 330, 330, 340, 340, 340, 340, 356, 356, 359, 359, 379, 379, 407, 407, 408, 408, 428, 428, 438, 438, 460, 460, 474, 474, 500, 500, 500, 500, 531, 531]}, "(0, 0, ζ)": {"ζ = 0": [0, 0, 0, 82, 97, 102, 104, 128, 136, 139, 144, 145, 166, 171, 172, 183, 185, 187, 195, 201, 201, 203, 222, 226, 227, 232, 232, 240, 242, 247, 250, 255, 258, 259, 261, 265, 282, 285, 285, 290, 291, 304, 324, 330, 335, 336, 337, 345, 349, 352, 368, 371, 380, 398, 400, 404, 409, 420, 426, 427, 433, 438, 443, 455, 459, 464, 466, 481, 515, 535, 536, 561], "ζ = 1/2*": [27, 29, 51, 73, 84, 104, 104, 121, 135, 136, 152, 153, 166, 167, 174, 180, 182, 188, 197, 201, 203, 204, 218, 222, 226, 231, 234, 241, 242, 246, 254, 254, 259, 261, 263, 264, 282, 284, 286, 286, 292, 300, 325, 328, 332, 332, 340, 348, 349, 357, 370, 372, 378, 399, 401, 406, 407, 420, 421, 424, 439, 439, 443, 456, 459, 459, 470, 481, 515, 525, 546, 559], "ζ = 1": [50, 50, 60, 60, 94, 94, 105, 105, 134, 134, 157, 157, 166, 166, 173, 173, 188, 188, 199, 199, 208, 208, 212, 212, 232, 232, 232, 232, 247, 247, 256, 256, 261, 261, 262, 262, 284, 284, 287, 287, 293, 293, 326, 326, 329, 329, 345, 345, 355, 355, 373, 373, 388, 388, 403, 403, 415, 415, 422, 422, 441, 441, 449, 449, 457, 457, 477, 477, 518, 518, 554, 554]}}, "density_of_states": {"bin_width_cm-1": 40, "percent_of_modes": [0, 2, 8, 7, 11, 12, 11, 7, 11, 8, 8, 7, 5, 3]}, "mean_frequency_cm-1": 289, "mean_frequency_by_element_cm-1": {"Na": 194, "Ca": 241, "Bi": 154, "O": 374}, "debye_temperature_of_the_mean_frequency_K": 554, "widest_gap_cm-1": 15, "branch_groups": [{"branches": 42, "range_cm-1": [0, 305], "kinetic_energy_percent": {"Na": 42, "Ca": 24, "O": 21, "Bi": 13}}, {"branches": 30, "range_cm-1": [320, 561], "kinetic_energy_percent": {"O": 90}}], "zero_point_energy_meV_per_atom": 53.7, "vibrational_free_energy_meV_per_atom": {"50 K": 54, "100 K": 52, "200 K": 42, "298 K": 24, "600 K": -71, "1000 K": -255}, "vibrational_entropy_J_per_K_mol_atoms": {"50 K": 1.1, "100 K": 4.9, "200 K": 14.1, "298 K": 21.8, "600 K": 37.6, "1000 K": 50.0}, "isochoric_heat_capacity_J_per_K_mol_atoms": {"50 K": 2.7, "100 K": 9.0, "200 K": 17.4, "298 K": 20.9, "600 K": 23.8, "1000 K": 24.5}, "isochoric_specific_heat_at_298_K_J_per_g_K": 0.552, "mean_on_site_force_constant_N_per_m": {"Na": 56, "Ca": 156, "Bi": 452, "O": 141}, "rms_displacement_along_one_axis_at_298_K_Å": {"Na": 0.11, "Ca": 0.077, "Bi": 0.062, "O": 0.082}, "rms_displacement_along_one_axis_at_0_K_Å": {"Na": 0.065, "Ca": 0.045, "Bi": 0.027, "O": 0.057}, "rms_displacement_by_axis_at_298_K_Å": {"Na": {"a": 0.101, "b": 0.123, "c": 0.104}, "Ca": {"a": 0.08, "b": 0.077, "c": 0.073}, "Bi": {"a": 0.063, "b": 0.062, "c": 0.059}, "O": {"a": 0.082, "b": 0.083, "c": 0.081}}}, "structure": {"origin_choice": 2, "cell": {"a": 6.695, "b": 9.595, "c": 19.934}, "sites": [["Na", "8a", 0.125, 0.125, 0.125], ["Na", "16g", 0.125, 0.125, 0.2881], ["Ca", "16g", 0.125, 0.125, 0.4555], ["Bi", "8b", 0.125, 0.125, 0.625], ["O", "16f", 0.125, 0.4027, 0.125], ["O", "32h", 0.0992, 0.3711, 0.7981]], "relaxed_in": "r²SCAN", "starting_structure": "a measured one from the Crystallography Open Database"}, "ground_state": {"method": "r²SCAN", "program": "dft", "energy_above_hull_meV_per_atom": 0, "magnetic_order": "none"}, "notes_on_the_results": {"notes": ["The zone's boundary is listed only where a wave doubles the cell. The softest mode there has 54% of its kinetic energy on Bi, 20% on O, 13% on Ca and 13% on Na."]}, "run_times": {"this_property": ["r²SCAN single point (24 atoms, 96 k-points): 31 s on 4 vCPUs (AMD EPYC).", "r²SCAN single point, 90 runs: from 15 s (24 atoms, 96 k-points) to 53 s (48 atoms, 48 k-points) on 16 vCPUs (AMD EPYC), summing to 55 min.", "r²SCAN DFPT permittivity and Born charges with their ground state (24 atoms, 48 k-points, further k-points of its own for the field's response): 44 s on 4 vCPUs (Intel Xeon 6975P-C).", "phonopy, phonon spectrum and thermal properties from given force constants (24 atoms): 8 s on 4 vCPUs (AMD EPYC).", "phonopy, phonon density of states from given force constants (24 atoms): 4 s on 4 vCPUs (AMD EPYC).", "phonopy, phonon dispersion from given force constants (24 atoms): 2 s on 4 vCPUs (AMD EPYC).", "Together these used 15 vCPU-hours."]}}